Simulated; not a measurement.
{"material": "amorphous SiO₂/largely crystalline HfO₂ with an oxide layer of 50% Ca and 50% Ta", "family": "dipole layers between amorphous silica and largely crystalline hafnia", "design": {"dopant": "Ta", "codopant": "Ca", "share": 50}, "added_cations_1e14_per_cm2": {"Ca": 3.63, "Ta": 3.63}, "method": "Learned potentials made this structure. NEP89 quenched the two films, and PET-MAD relaxed them, and then, with every mass set to 25 u, melted the middle of the stack at 5000 K, held it at 3200 K for 4.5 ps, cooled it to 1400 K in 9 ps and then to 100 K, and relaxed it. r²SCAN at 500 eV (PAW, Γ point, dipole correction) then relaxed it for up to 12 steps, towards 0.12 eV/Å. Atoms tagged 0 stayed where the potentials put them, and those tagged 2 moved as one body. The undoped stacks' and crystalline oxides' values were calculated beforehand in the DFT code, with the same PAW files. A threshold shift is the vacuum step of a blank, which is the same stack with a layer of HfO₂, less this stack's.", "check_against_measurements": "This method missed its check: for six elements, differences between mean shifts were 0.32 V off, where 0.25 was allowed and predicting no change gives 0.44. That supports a large change's direction, and not its size. The other quantities are unchecked. No measured shift was compared for Ca.", "limits": "There is no silicon channel, gate metal or fixed charge, and the layer was put at the interface by hand. The potentials have no explicit long-range electrostatics. PET-MAD's energies favour large dipoles more than r²SCAN's do, so it probably exaggerates differences between layers. The slab's free faces can set its gap. The melt's height is fixed by an assumed volume for each oxide, which the added thickness mostly repeats.", "note": "This is one small glass. Its step scatters from glass to glass by 0.6 to 1.2 V, depending on the layer, so only the mean of many is a prediction. A state's shares are as the DFT code divides it among the atoms, and another division would give other shares.", "zero_of_the_shifts": "The blank only adds HfO₂ to HfO₂, which should shift nothing, yet its vacuum step lies 0.26 ± 0.05 V from that of the stack with no layer, for an unknown cause. So the zero of these shifts is unsure by about that much, and those from the blank were mostly more negative than the measured ones.", "threshold_shift_of_all_cells_V": {"mean": -0.554, "standard_error": 0.076, "cells": 128, "mean_from_the_stack_with_no_layer": -0.289}, "r2SCAN": {"vacuum_step_hafnia_less_silica_eV": -2.396, "slab_gap_eV": 2.798, "highest_filled_state_shares": {"O": 0.93, "Si": 0.05, "Hf": 0.0, "Ca": 0.01, "Ta": 0.0}, "lowest_empty_state_shares": {"O": 0.35, "Si": 0.0, "Hf": 0.17, "Ca": 0.0, "Ta": 0.47}, "threshold_shift_V": 1.044, "largest_force_left_eV_per_angstrom": 0.102, "dopants": {"Ca": {"effective_coordination_number": 4.38, "oxygen_bond_angstrom": 2.319, "share_of_its_oxygens_on_Si": 0.53, "share_of_its_oxygens_on_Hf": 0.6}, "Ta": {"effective_coordination_number": 4.71, "oxygen_bond_angstrom": 1.927, "share_of_its_oxygens_on_Si": 0.1, "share_of_its_oxygens_on_Hf": 0.85}}, "Si_O_Si_bridges": 40, "oxygens_on_one_Si": 16, "O_O_bonds": 0}, "structure_from_the_learned_potentials": {"cell_angstrom": [10.5, 10.5, 29.0], "elements": "O O O O Si O O Si O Si O Si O O O O O Si Si O O Si Si Si O Si O O O Si O O O Si Si O O O Si O Si O O Si O Si O O Si O O O O O Si O O O O O O Si O Si Si O O O Si O O Si O O Hf O O O O O Hf O Hf Hf O O O Hf Hf O Hf Hf O O Hf Hf O O O O O O O O O Hf O O Hf Hf O O O O O O O Hf O O O Hf Hf Hf O Hf Hf O O O Hf O O O Hf O O O Hf O Hf O Hf O O O Ca O Ta Ca O O O Ta O O O Ca O O Ta O Ta O Ca O", "tags": "1110101011001110101010100111111101010000011100000000000110011100111100011122121222121121222221111111221212212122121121211121112222122112211121221111111111111111111111", "positions_angstrom": [[9.986, 0.798, 17.192], [8.121, 8.222, 9.853], [9.877, 2.022, 11.912], [5.884, 2.443, 5.482], [0.712, 2.515, 11.126], [0.564, 1.267, 5.397], [7.615, 0.617, 12.058], [8.22, 1.629, 8.282], [9.087, 6.17, 9.319], [1.889, 5.21, 10.129], [4.979, 0.571, 7.247], [3.121, 4.092, 7.664], [7.29, 1.116, 16.89], [0.282, 8.435, 9.836], [1.31, 7.988, 13.104], [8.508, 2.124, 5.242], [5.613, 6.187, 15.48], [9.2, 8.319, 5.859], [1.537, 7.884, 8.947], [8.0, 7.351, 5.253], [5.574, 0.958, 9.787], [5.835, 0.018, 8.5], [6.141, 6.256, 13.938], [1.862, 1.843, 8.759], [3.276, 1.653, 5.613], [4.469, 7.744, 9.08], [8.39, 2.043, 9.809], [3.183, 4.707, 9.232], [9.876, 6.871, 11.743], [0.749, 6.538, 12.59], [4.743, 3.096, 11.305], [1.285, 6.273, 9.083], [7.012, 6.582, 7.53], [9.551, 7.458, 10.297], [3.934, 6.487, 6.152], [2.978, 8.313, 9.55], [9.583, 1.3, 7.479], [5.411, 6.386, 5.457], [4.66, 1.943, 6.431], [0.157, 7.94, 5.21], [6.974, 6.236, 5.929], [0.224, 10.398, 13.87], [3.128, 1.764, 9.757], [8.261, 1.884, 11.425], [1.915, 0.639, 7.667], [9.534, 1.0, 5.875], [1.792, 3.168, 7.796], [2.84, 7.321, 5.292], [8.152, 7.243, 8.49], [7.395, 0.229, 8.094], [2.162, 9.77, 5.406], [4.149, 7.168, 7.593], [7.429, 4.682, 5.61], [3.195, 5.057, 6.377], [1.643, 8.293, 5.789], [4.354, 0.721, 12.115], [5.138, 6.72, 10.049], [9.048, 9.944, 5.608], [7.467, 2.858, 7.524], [9.794, 8.22, 14.82], [0.88, 3.984, 10.491], [2.674, 8.269, 16.532], [4.41, 3.12, 7.521], [1.981, 0.748, 6.022], [4.428, 1.613, 10.772], [0.678, 1.572, 9.818], [5.478, 9.004, 8.818], [1.652, 2.382, 12.494], [7.337, 3.072, 5.916], [9.196, 7.953, 7.462], [1.437, 8.235, 7.386], [0.668, 8.869, 14.285], [9.412, 2.556, 14.378], [0.457, 8.591, 20.154], [2.171, 0.565, 23.362], [0.419, 6.964, 23.786], [6.619, 2.852, 15.079], [2.175, 9.812, 21.778], [4.751, 0.905, 18.156], [5.672, 9.819, 21.775], [9.17, 0.566, 23.36], [5.672, 7.292, 21.975], [8.948, 10.054, 19.744], [5.671, 0.569, 23.359], [9.152, 8.777, 18.171], [4.073, 8.996, 16.594], [5.671, 2.042, 21.969], [5.534, 10.338, 16.289], [7.422, 8.406, 22.258], [7.422, 4.523, 23.732], [5.671, 5.818, 23.363], [0.423, 3.151, 22.26], [3.923, 4.523, 23.735], [0.212, 0.636, 19.835], [5.675, 10.249, 19.523], [7.764, 3.916, 13.876], [6.672, 9.767, 14.879], [7.428, 8.583, 20.141], [1.884, 8.381, 18.022], [3.733, 5.314, 18.658], [0.421, 4.521, 23.732], [9.172, 7.287, 21.966], [7.414, 0.734, 19.76], [7.424, 6.966, 23.785], [7.416, 3.777, 20.135], [7.422, 3.156, 22.258], [2.171, 7.284, 21.972], [7.704, 3.335, 11.969], [3.92, 8.404, 22.262], [9.275, 4.484, 19.677], [7.422, 9.774, 23.733], [0.42, 9.771, 23.729], [3.754, 3.709, 16.015], [2.172, 2.034, 21.971], [4.274, 1.095, 15.384], [9.185, 3.118, 18.136], [3.919, 6.964, 23.79], [5.575, 4.491, 19.596], [9.173, 2.037, 21.971], [7.82, 5.984, 13.947], [3.907, 9.178, 20.031], [2.219, 4.351, 19.58], [3.921, 3.155, 22.26], [9.394, 6.256, 15.341], [7.898, 7.202, 16.557], [2.051, 9.781, 19.574], [2.171, 5.815, 23.364], [5.671, 4.57, 21.777], [3.921, 1.714, 23.786], [3.923, 9.773, 23.735], [4.26, 5.454, 16.66], [7.42, 1.716, 23.784], [9.169, 9.815, 21.775], [0.159, 6.324, 16.833], [3.201, 1.937, 16.787], [9.172, 4.564, 21.774], [0.421, 1.713, 23.79], [0.701, 5.688, 19.588], [0.127, 7.272, 18.499], [8.78, 6.316, 19.051], [9.171, 5.817, 23.358], [0.402, 3.224, 20.126], [0.422, 8.401, 22.257], [2.174, 4.563, 21.779], [8.506, 4.405, 15.888], [0.209, 5.665, 13.842], [6.04, 9.652, 12.628], [6.08, 6.282, 18.788], [0.339, 1.861, 18.359], [4.533, 2.599, 13.555], [6.343, 9.168, 17.937], [2.841, 6.702, 16.213], [1.942, 5.936, 11.615], [7.492, 2.955, 16.796], [2.065, 0.747, 18.159], [3.96, 3.329, 20.174], [6.078, 3.747, 17.748], [8.649, 9.862, 15.932], [5.826, 4.727, 13.337], [5.756, 7.446, 13.013], [0.496, 1.758, 13.947], [1.614, 1.927, 15.404], [7.38, 7.539, 18.281], [1.776, 3.219, 17.956], [5.856, 4.93, 10.998], [1.71, 9.052, 15.495]]}, "structure_after_r2SCAN": {"cell_angstrom": [10.5, 10.5, 29.0], "elements": "O O O O Si O O Si O Si O Si O O O O O Si Si O O Si Si Si O Si O O O Si O O O Si Si O O O Si O Si O O Si O Si O O Si O O O O O Si O O O O O O Si O Si Si O O O Si O O Si O O Hf O O O O O Hf O Hf Hf O O O Hf Hf O Hf Hf O O Hf Hf O O O O O O O O O Hf O O Hf Hf O O O O O O O Hf O O O Hf Hf Hf O Hf Hf O O O Hf O O O Hf O O O Hf O Hf O Hf O O O Ca O Ta Ca O O O Ta O O O Ca O O Ta O Ta O Ca O", "tags": "1110101011001110101010100111111101010000011100000000000110011100111100011122121222121121222221111111221212212122121121211121112222122112211121221111111111111111111111", "positions_angstrom": [[9.937, 1.17, 17.041], [8.127, 8.24, 9.839], [9.898, 2.189, 11.897], [5.884, 2.443, 5.482], [0.739, 2.623, 11.091], [0.564, 1.267, 5.397], [7.587, 0.903, 12.168], [8.22, 1.629, 8.282], [9.098, 6.186, 9.325], [1.91, 5.279, 10.114], [4.979, 0.571, 7.247], [3.121, 4.092, 7.664], [7.246, 1.415, 16.769], [0.292, 8.494, 9.818], [1.328, 8.166, 13.017], [8.508, 2.124, 5.242], [5.603, 6.399, 15.301], [9.2, 8.319, 5.859], [1.55, 7.932, 8.944], [8.0, 7.351, 5.253], [5.567, 0.903, 9.828], [5.835, 0.018, 8.5], [6.139, 6.493, 13.76], [1.862, 1.843, 8.759], [3.276, 1.653, 5.613], [4.476, 7.754, 9.068], [8.395, 2.073, 9.801], [3.184, 4.744, 9.213], [9.906, 6.948, 11.724], [0.793, 6.679, 12.558], [4.823, 3.156, 11.192], [1.28, 6.328, 9.086], [7.012, 6.582, 7.53], [9.569, 7.501, 10.267], [3.934, 6.487, 6.152], [2.995, 8.338, 9.551], [9.583, 1.3, 7.479], [5.411, 6.386, 5.457], [4.66, 1.943, 6.431], [0.157, 7.94, 5.21], [6.974, 6.236, 5.929], [0.227, 10.626, 13.77], [3.142, 1.798, 9.736], [8.284, 2.072, 11.416], [1.915, 0.639, 7.667], [9.534, 1.0, 5.875], [1.792, 3.168, 7.796], [2.84, 7.321, 5.292], [8.152, 7.243, 8.49], [7.395, 0.229, 8.094], [2.162, 9.77, 5.406], [4.149, 7.168, 7.593], [7.429, 4.682, 5.61], [3.195, 5.057, 6.377], [1.643, 8.293, 5.789], [4.288, 0.864, 12.133], [5.152, 6.724, 10.025], [9.048, 9.944, 5.608], [7.467, 2.858, 7.524], [9.774, 8.467, 14.681], [0.868, 4.074, 10.431], [2.651, 8.564, 16.448], [4.41, 3.12, 7.521], [1.981, 0.748, 6.022], [4.433, 1.665, 10.745], [0.693, 1.61, 9.842], [5.495, 8.997, 8.789], [1.685, 2.557, 12.455], [7.337, 3.072, 5.916], [9.196, 7.953, 7.462], [1.437, 8.235, 7.386], [0.67, 9.088, 14.162], [9.354, 2.734, 14.33], [0.371, 8.982, 20.034], [2.098, 0.97, 23.244], [0.346, 7.369, 23.668], [6.581, 3.157, 14.969], [2.102, 10.217, 21.659], [4.682, 1.242, 18.068], [5.599, 10.224, 21.656], [9.097, 0.971, 23.242], [5.598, 7.697, 21.857], [8.875, 10.402, 19.609], [5.598, 0.974, 23.24], [9.089, 9.131, 18.024], [4.031, 9.324, 16.518], [5.598, 2.447, 21.85], [5.502, 10.65, 16.171], [7.349, 8.811, 22.14], [7.349, 4.929, 23.613], [5.598, 6.224, 23.244], [0.35, 3.556, 22.142], [3.85, 4.928, 23.616], [0.111, 1.015, 19.704], [5.614, 10.584, 19.413], [7.765, 4.169, 13.755], [6.627, 10.038, 14.784], [7.368, 8.934, 20.022], [1.835, 8.713, 17.921], [3.674, 5.666, 18.559], [0.348, 4.926, 23.613], [9.099, 7.692, 21.847], [7.341, 1.076, 19.652], [7.351, 7.371, 23.666], [7.351, 4.152, 20.032], [7.349, 3.561, 22.139], [2.098, 7.69, 21.853], [7.79, 3.579, 11.843], [3.847, 8.809, 22.143], [9.211, 4.848, 19.564], [7.349, 10.179, 23.614], [0.347, 10.176, 23.61], [3.718, 4.037, 15.947], [2.098, 2.44, 21.852], [4.252, 1.429, 15.304], [9.106, 3.467, 18.043], [3.846, 7.369, 23.672], [5.508, 4.838, 19.469], [9.1, 2.443, 21.852], [7.823, 6.235, 13.822], [3.834, 9.525, 19.937], [2.151, 4.722, 19.45], [3.848, 3.56, 22.141], [9.375, 6.524, 15.241], [7.853, 7.5, 16.427], [1.991, 10.135, 19.45], [2.098, 6.22, 23.245], [5.598, 4.975, 21.658], [3.848, 2.12, 23.668], [3.85, 10.178, 23.617], [4.284, 5.768, 16.564], [7.347, 2.121, 23.665], [9.096, 10.22, 21.656], [0.103, 6.637, 16.759], [3.182, 2.271, 16.703], [9.099, 4.969, 21.655], [0.348, 2.118, 23.671], [0.633, 6.059, 19.484], [0.058, 7.633, 18.387], [8.708, 6.68, 18.953], [9.098, 6.222, 23.239], [0.334, 3.597, 20.009], [0.349, 8.806, 22.139], [2.101, 4.968, 21.66], [8.499, 4.662, 15.76], [0.252, 5.859, 13.847], [6.009, 9.874, 12.532], [5.999, 6.604, 18.561], [0.276, 2.219, 18.228], [4.498, 2.841, 13.441], [6.278, 9.504, 17.83], [2.844, 7.0, 16.14], [1.963, 6.001, 11.612], [7.445, 3.254, 16.682], [2.007, 1.105, 18.078], [3.888, 3.694, 20.062], [6.026, 4.055, 17.639], [8.647, 10.241, 15.683], [5.863, 4.967, 13.135], [5.74, 7.722, 12.907], [0.473, 1.99, 13.89], [1.584, 2.188, 15.349], [7.327, 7.876, 18.126], [1.717, 3.57, 17.848], [5.989, 4.919, 10.777], [1.68, 9.298, 15.39]]}, "run_times": ["melt and quench of 2 cells with the learned potential PET-MAD, 64 runs (166 atoms): 2,098 to 5,606 s each on 4 vCPUs (AMD EPYC, Intel Xeon).", "r²SCAN relaxation, 128 runs (166 atoms): 123 to 838 s each on 16 vCPUs (AMD EPYC, Intel Xeon).", "HSE06 single point, 4 runs (166 atoms): 647 to 908 s each on 16 vCPUs (AMD EPYC, Intel Xeon)."]}